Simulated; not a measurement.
{"formula": "Hf4Ru5Sn", "space_group": "P4/mmm", "property": "Mössbauer parameters", "of": {"nucleus": "99Ru"}, "method": {"name": "r²SCAN", "program": "dft", "known_error": "In our tests its isomer shifts missed 11 measured ones by 0.06 mm/s on average, of a range of 1.9."}, "notes": ["The parameters are for atoms at rest. Velocities are for the γ ray of 89.4 keV. The coupling is eQVzz, for the excited level's tabulated quadrupole moment Q of +231 mb (Stone, IAEA, INDC(NDS)-0833, 2021). A site's number counts its element's sites in the structure's order.", "The isomer shift is against Ru metal, from the density at the nucleus by a straight line that is fitted to the measured shifts of 11 sites. Four of those are complex ions, which we calculated in salts of our own choice. We haven't compared this nucleus's calculated couplings with measured ones.", "Spin–orbit coupling is left out, which can move the gradients at and beside Hf and Sn. In our tests it moved some heavy elements' by next to nothing, and Bi's in Bi₂Se₃ by over half."], "values": {"sites": {"Ru1": {"isomer_shift_mm_per_s": -0.1, "quadrupole_coupling_mm_per_s": -0.04, "Vzz_1e21_V_per_m2": -0.5, "asymmetry": 0, "Vzz_axis": "along c"}, "Ru2": {"isomer_shift_mm_per_s": -0.1, "quadrupole_coupling_mm_per_s": -0.01, "Vzz_1e21_V_per_m2": -0.107, "asymmetry": 0, "Vzz_axis": "along c"}, "Ru3": {"isomer_shift_mm_per_s": -0.47, "quadrupole_coupling_mm_per_s": -0.48, "Vzz_1e21_V_per_m2": -6.15, "asymmetry": 0, "Vzz_axis": "along c"}}, "mean_isomer_shift_mm_per_s": -0.25}, "structure": {"cell": {"a": 3.234, "c": 16.016}, "sites": [["Hf", "2g", 0, 0, 0.1005], ["Hf", "2g", 0, 0, 0.3023], ["Ru", "1c", 0.5, 0.5, 0], ["Ru", "2h", 0.5, 0.5, 0.2013], ["Ru", "2h", 0.5, 0.5, 0.4012], ["Sn", "1b", 0, 0, 0.5]], "relaxed_in": "r²SCAN", "starting_structure": "a calculated one from the Alexandria database"}, "ground_state": {"method": "r²SCAN", "program": "dft", "energy_above_hull_meV_per_atom": 55, "magnetic_order": "none"}, "notes_on_the_results": {"notes": ["By Löwdin's projections, Ru1's d orbitals hold 7.42 electrons, and dxy + dx²−y² − (dxz + dyz)/2 − dz² is +0.01, with z along the axis of Vzz; Ru2's d orbitals hold 7.40 electrons, and dxy + dx²−y² − (dxz + dyz)/2 − dz² is +0.01, with z along the axis of Vzz; Ru3's d orbitals hold 7.56 electrons, and dxy + dx²−y² − (dxz + dyz)/2 − dz² is −0.07, with z along the axis of Vzz. These counts move charge from anions to cations, so they compare only between sites with like neighbours, and to about 0.03 electron. A positive imbalance makes Vzz more positive, but uneven p orbitals, which aren't counted, often outweigh it."]}, "run_times": {"this_property": ["r²SCAN single point with electric field gradients, 2 runs (10 atoms): 10 s (1,176 k-points) and 18 s (2,352 k-points) on 16 vCPUs (AMD EPYC).", "r²SCAN single point (10 atoms, 512 k-points): 56 s on 4 vCPUs (Intel Xeon).", "Together these used 11 vCPU-minutes."]}}